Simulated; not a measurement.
{"formula": "Ba2Au2Ga", "space_group": "C2/m", "property": "relaxed structure and formation energy", "method": {"name": "r²SCAN", "program": "dft", "known_error": "On alloys and other crystals with few anions or none in our tests, it missed measured formation enthalpies by 0.05 eV per atom and volumes by 1.5% on average. Its competing phases and elements may have used any of our builds. Put on one zero, their energies agreed within 0.13 meV per atom in nine of ten, but about one magnetic run in fifty ended in another state."}, "notes": ["A learned potential took the relaxation's first steps, and DFT finished it. No distortion of lower symmetry was looked for, except any that an order of spins or orbitals brings, so the crystal may be unstable against one.", "The values with spin–orbit coupling rest on a further run, with no atom moved. All the others leave it out.", "The hull is built from a list of measured and predicted phases of these elements, in the same method. Most of those were relaxed by a learned potential and then loosely by DFT, which in a few left the potential's cell as it was.", "In our tests the cohesive energies of 22 transition metals missed by 0.4 eV per atom on average, and a compound carries its elements' errors in proportion.", "The states at the Fermi level are averaged over about 0.1 eV.", "A label such as Ba1 counts that element's sites, in the structure's order.", "The formation energy is relative to bcc Ba, fcc Au and α-Ga.", "Our list of phases has no other structure of this formula, so none was compared."], "structure": {"cell": {"a": 12.284, "b": 4.564, "c": 12.257, "beta": 115.64}, "sites": [["Ba", "4i", 0.0923, 0, 0.3999], ["Ba", "4i", 0.3007, 0, 0.8601], ["Au", "4i", 0.0379, 0, 0.904], ["Au", "4i", 0.3705, 0, 0.3667], ["Ga", "4i", 0.4344, 0, 0.1784]], "relaxed_in": "r²SCAN", "before_relaxation": {"source": "a calculated one from the Alexandria database", "space_group": "C2/m", "cell": {"a": 12.35, "b": 4.632, "c": 12.383, "beta": 116.42}, "sites": [["Ba", "4i", 0.0918, 0, 0.3979], ["Ba", "4i", 0.3034, 0, 0.8573], ["Au", "4i", 0.0428, 0, 0.9072], ["Au", "4i", 0.374, 0, 0.3718], ["Ga", "4i", 0.4267, 0, 0.1756]]}}, "values": {"formation_energy_eV_per_atom": -0.689, "energy_above_hull_meV_per_atom": 69, "cohesive_energy_eV_per_atom": 3.44, "band_gap_eV": 0.0, "states_at_fermi_level_per_eV_per_atom": 0.61, "unenhanced_sommerfeld_coefficient_mJ_per_K2_per_mol_of_atoms": 1.44, "density_g_per_cm3": 7.92, "volume_Å3_per_atom": 30.98, "magnetic_order": "none", "formation_energy_with_spin_orbit_eV_per_atom": -0.695, "band_gap_with_spin_orbit_eV": 0.0, "states_at_fermi_level_with_spin_orbit_per_eV_per_atom": 0.57, "dimensions_of_bonding": 3, "is_polar": false, "nearest_neighbours_Å": {"Au–Ga": 2.58, "Ba–Au": 3.36, "Ba–Ga": 3.43}, "neighbours": {"Ba1": "6 Au at 3.36 to 3.61 Å, 2 Ga at 3.43 Å and 3 Ba (1 at 4.00 and 2 at 4.24 Å)", "Ba2": "4 Ga (1 at 3.48, 1 at 3.52 and 2 at 3.55 Å) and 7 Au at 3.50 to 3.55 Å", "Au1": "2 Ga at 2.58 Å (125° apart), 1 Au at 2.88 Å and 6 Ba at 3.36 to 3.55 Å", "Au2": "1 Ga at 2.74 Å, 1 Au at 3.44 Å and 7 Ba at 3.44 to 3.61 Å", "Ga": "3 Au (2 at 2.58 and 1 at 2.74 Å) and 6 Ba at 3.43 to 3.55 Å"}, "lowest_mixture_of_other_formulas": [{"formula": "BaAuGa", "space_group": "P2_13", "share_of_atoms": 0.6, "formation_energy_eV_per_atom": -0.738, "structure_is_from": "OQMD"}, {"formula": "BaAu", "space_group": "Pnma", "share_of_atoms": 0.4, "formation_energy_eV_per_atom": -0.789, "structure_is_from": "the Materials Project"}], "energy_above_that_mixture_meV_per_atom": 69}, "notes_on_the_results": {"notes": ["No lower state came from starting with parallel or opposed spins. The relaxation ended with a net 0.05 μB in its cell of 10 atoms, which counts as only a trace, so the final run had no spin."]}, "run_times": {"relaxation_and_ground_state": ["The learned potential PET-MAD, first guess at the structure, which DFT may not use (10 atoms): 12 s on 4 vCPUs (AMD EPYC).", "r²SCAN single point, 3 runs (10 atoms): from 17 s (120 k-points, light settings) to 19 s (36 k-points, spin-polarised) on 4 vCPUs (AMD EPYC), summing to 54 s.", "r²SCAN single point, 9 runs: from 10 s (10 atoms, 120 k-points, spin-polarised, light settings) to 58 s (20 atoms, 64 k-points, spin-polarised, light settings) on 16 vCPUs (AMD EPYC), summing to 3.7 min.", "r²SCAN relaxation, 2 runs (10 atoms, 135 k-points, spin-polarised, 5 steps): 29 to 42 s each on 16 vCPUs (AMD EPYC).", "r²SCAN single point with band energies (10 atoms, 180 k-points, bands at 218 k-points): 26 s on 16 vCPUs (AMD EPYC).", "r²SCAN single point with density of states (10 atoms, 100 k-points, 800-point k-mesh for the density of states): 16 s on 16 vCPUs (AMD EPYC).", "r²SCAN+SOC single point with density of states (10 atoms, 100 k-points, 800-point k-mesh for the density of states): 62 s on 16 vCPUs (AMD EPYC).", "Together these used 1.8 vCPU-hours."]}}